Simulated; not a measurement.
{"formula": "C10H14AuF3N5O2P", "space_group": "P-1", "property": "relaxed structure and formation energy", "method": {"name": "r²SCAN+rVV10", "program": "dft", "known_error": "On molecular and organic crystals with hydrogen in our tests, none with a Hubbard U, it put 14 formation energies 0.1 eV per atom below their measured enthalpies, and made volumes 5% too small, on average. Its competing phases and elements may have used any of our builds. Put on one zero, their energies agreed within 0.13 meV per atom in nine of ten, but about one magnetic run in fifty ended in another state."}, "notes": ["The values with spin–orbit coupling rest on a further run, with no atom moved. All the others leave it out.", "The hull is built from a list of measured and predicted phases of these elements, in the same method. Most of those were relaxed by a learned potential and then loosely by DFT, which in a few left the potential's cell as it was.", "In our tests the cohesive energies of 22 transition metals missed by 0.4 eV per atom on average, and a compound carries its elements' errors in proportion.", "The formation energy leaves out zero-point energy, which matters with so much hydrogen, and in our tests those of compounds rich in N–H bonds lay 0.06 to 0.19 eV per atom below their measured enthalpies.", "The cohesive energy is relative to free atoms, and not to free molecules.", "An organic compound can lie far above the hull and still keep, since its bonds change only over high barriers.", "The groups are judged by their atoms' distances, and leave out bonds to metals.", "A label such as C1 counts that element's sites, in the structure's order.", "Our list of phases has no other structure of this formula, so none was compared.", "In a crystal of molecules, the gap in r²SCAN+rVV10 was typically 35 to 45% narrower than by G₀W₀ in our tests."], "values": {"formation_energy_eV_per_atom": -0.421, "energy_above_hull_meV_per_atom": 289, "cohesive_energy_eV_per_atom": 4.57, "band_gap_eV": 3.37, "gap_is_direct": false, "least_direct_gap_eV": 3.49, "density_g_per_cm3": 2.34, "volume_Å3_per_atom": 10.26, "magnetic_order": "none", "formation_energy_with_spin_orbit_eV_per_atom": -0.42, "band_gap_with_spin_orbit_eV": 3.37, "least_direct_gap_with_spin_orbit_eV": 3.48, "covalent_groups_of_non_metals_per_formula_unit": {"C3H9P": 1, "C5H5N5": 1, "C2F3O2": 1}, "dimensions_of_bonding": 0, "is_polar": false, "nearest_neighbours_Å": {"N–H": 1.01, "C–H": 1.09, "C–O": 1.24, "C–N": 1.33, "C–F": 1.34, "C–P": 1.81, "Au–N": 2.07}, "neighbours": {"Au": "1 N at 2.07 Å and 1 P at 2.23 Å (N–Au–P 177°)", "C1, C2 and C10": "3 H at 1.09 Å and 1 P at 1.81 Å", "C3 and C5": "1 H at 1.09 Å and 2 N at 1.33 to 1.34 Å (N–C–N 112 to 129°)", "C4 and C7": "2 N at 1.34 to 1.38 Å and 1 C at 1.39 to 1.40 Å", "C6": "1 N at 1.37 Å and 2 C at 1.39 and 1.40 Å", "C8": "3 F (1 at 1.34 and 2 at 1.35 Å) and 1 C at 1.56 Å", "C9": "2 O at 1.24 and 1.25 Å (130° apart) and 1 C at 1.56 Å", "P": "3 C at 1.81 Å and 1 Au at 2.23 Å", "O1 and O2": "1 C at 1.24 to 1.25 Å", "N1 and N3": "2 C at 1.33 to 1.34 Å (112 to 119° apart)", "N2": "2 C at 1.34 and 1.38 Å (106° apart) and 1 Au at 2.07 Å", "N4": "1 H at 1.05 Å and 2 C at 1.33 and 1.37 Å (C–N–C 107°)", "N5": "2 H at 1.01 and 1.02 Å (119° apart) and 1 C at 1.34 Å", "H1, H2, H3, H4, H5, H6, H7, H8, H12, H13 and H14": "1 C at 1.09 Å", "H9": "1 N at 1.05 Å, facing 1 O at 1.65 Å (N–H···O 162°)", "H10": "1 N at 1.02 Å, facing 1 O at 1.91 Å (N–H···O 163°)", "H11": "1 N at 1.01 Å, facing 1 O at 2.19 Å (N–H···O 156°)", "F1, F2 and F3": "1 C at 1.34 to 1.35 Å"}, "lowest_mixture_of_other_formulas": [{"formula": "NH4F", "space_group": "P-43m", "share_of_atoms": 0.343, "formation_energy_eV_per_atom": -0.962, "structure_is_from": "our own calculations"}, {"formula": "(NH4)2PO3F", "space_group": "P2_1/c", "share_of_atoms": 0.278, "formation_energy_eV_per_atom": -1.196}, {"formula": "C", "share_of_atoms": 0.278}, {"formula": "PN2H", "space_group": "P2_12_12_1", "share_of_atoms": 0.031, "formation_energy_eV_per_atom": -0.521, "structure_is_from": "the Materials Project"}, {"formula": "N2", "space_group": "P4_2/mnm", "share_of_atoms": 0.028, "formation_energy_eV_per_atom": -0.047, "structure_is_from": "the Materials Project"}, {"formula": "Au", "share_of_atoms": 0.028}, {"formula": "PNH3F5", "space_group": "P2_1/c", "share_of_atoms": 0.015, "formation_energy_eV_per_atom": -1.989, "structure_is_from": "the Materials Project"}], "energy_above_that_mixture_meV_per_atom": 289}, "structure": {"cell": {"a": 6.825, "b": 7.585, "c": 15.252, "alpha": 104.66, "beta": 103.03, "gamma": 93.37}, "sites": [["Au", "2i", 0.234, 0.4045, 0.1802], ["C", "2i", 0.1075, 0.4727, 0.3875], ["C", "2i", 0.1458, 0.0946, 0.2972], ["C", "2i", 0.2252, 0.9276, 0.056], ["C", "2i", 0.2379, 0.6313, 0.0374], ["C", "2i", 0.2576, 0.3428, 0.977], ["C", "2i", 0.2623, 0.6094, 0.9474], ["C", "2i", 0.2754, 0.7649, 0.9142], ["C", "2i", 0.3156, 0.1202, 0.5956], ["C", "2i", 0.3207, 0.1746, 0.7016], ["C", "2i", 0.4997, 0.3511, 0.3839], ["P", "2i", 0.2435, 0.3302, 0.3135], ["O", "2i", 0.307, 0.3412, 0.7351], ["O", "2i", 0.3421, 0.0498, 0.7403], ["N", "2i", 0.2181, 0.7903, 0.0951], ["N", "2i", 0.2365, 0.4617, 0.0548], ["N", "2i", 0.2529, 0.9249, 0.9714], ["N", "2i", 0.274, 0.4262, 0.9112], ["N", "2i", 0.3087, 0.7595, 0.8302], ["H", "2i", -0.0127, 0.067, 0.2584], ["H", "2i", 0.0489, 0.5321, 0.651], ["H", "2i", 0.1112, 0.4255, 0.4497], ["H", "2i", 0.1585, 0.0691, 0.3656], ["H", "2i", 0.1777, 0.6149, 0.4083], ["H", "2i", 0.2065, 0.0619, 0.0982], ["H", "2i", 0.2329, 0.0027, 0.2581], ["H", "2i", 0.2608, 0.196, 0.9673], ["H", "2i", 0.2905, 0.3679, 0.8436], ["H", "2i", 0.3301, 0.8772, 0.8116], ["H", "2i", 0.3338, 0.6397, 0.7895], ["H", "2i", 0.4199, 0.7517, 0.653], ["H", "2i", 0.4223, 0.5124, 0.6043], ["H", "2i", 0.497, 0.3238, 0.4506], ["F", "2i", 0.2068, 0.2253, 0.5485], ["F", "2i", 0.2376, 0.9455, 0.5519], ["F", "2i", 0.5063, 0.142, 0.5847]], "relaxed_in": "r²SCAN+rVV10", "before_relaxation": {"source": "a measured one from the Crystallography Open Database", "space_group": "P-1", "cell": {"a": 7.186, "b": 7.655, "c": 15.511, "alpha": 103.28, "beta": 101.3, "gamma": 93.61}, "sites": [["Au", "2i", 0.229, 0.3862, 0.1748], ["C", "2i", 0.102, 0.452, 0.3801], ["C", "2i", 0.148, 0.0852, 0.2961], ["C", "2i", 0.22, 0.9052, 0.0534], ["C", "2i", 0.2374, 0.6105, 0.0334], ["C", "2i", 0.2602, 0.3308, 0.9763], ["C", "2i", 0.2628, 0.5958, 0.9475], ["C", "2i", 0.2723, 0.7496, 0.9141], ["C", "2i", 0.313, 0.1238, 0.6057], ["C", "2i", 0.3166, 0.1788, 0.7066], ["C", "2i", 0.4752, 0.343, 0.3745], ["P", "2i", 0.2363, 0.3165, 0.3078], ["O", "2i", 0.3133, 0.3435, 0.7367], ["O", "2i", 0.33, 0.057, 0.7461], ["N", "2i", 0.2144, 0.7667, 0.0902], ["N", "2i", 0.2354, 0.4422, 0.0511], ["N", "2i", 0.2524, 0.9071, 0.9712], ["N", "2i", 0.2773, 0.4173, 0.9118], ["N", "2i", 0.3034, 0.751, 0.8319], ["H", "2i", 0.0197, 0.0606, 0.2608], ["H", "2i", 0.0281, 0.5561, 0.652], ["H", "2i", 0.1058, 0.4094, 0.4338], ["H", "2i", 0.1504, 0.0649, 0.3551], ["H", "2i", 0.1574, 0.5762, 0.3968], ["H", "2i", 0.1991, 0.0151, 0.0886], ["H", "2i", 0.2278, 0.0068, 0.2662], ["H", "2i", 0.265, 0.2074, 0.9692], ["H", "2i", 0.2943, 0.37, 0.8584], ["H", "2i", 0.3106, 0.8511, 0.8158], ["H", "2i", 0.3162, 0.6519, 0.7952], ["H", "2i", 0.4507, 0.7398, 0.6567], ["H", "2i", 0.4678, 0.5355, 0.6163], ["H", "2i", 0.4719, 0.3183, 0.4322], ["F", "2i", 0.2153, 0.2253, 0.5587], ["F", "2i", 0.2417, 0.9538, 0.5658], ["F", "2i", 0.485, 0.1376, 0.5888]]}}, "measured": ["Measured at 173 K: a = 7.186 Å, b = 7.655 Å, c = 15.511 Å, α = 103.28°, β = 101.30° and γ = 93.61° (Blasco et al., Dalton transactions, 2019; COD 7049827). The relaxed volume is 8.7% smaller. In the measured cell, the relaxed fractional coordinates put every atom but H within 0.21 Å of its measured place, and every H within 0.36 Å. A measured place of H is often rough, above all where it was found with X-rays, which hardly see H and put it too near the atom that it is bonded to. One C atom's nearest C in the measured crystal lies at 1.52 Å, and in the relaxed one those two lie 1.56 Å apart. Either the calculation or the measurement may be at fault, since published coordinates are often much less sure than the cell."], "notes_on_the_results": {"notes": ["DFT reaches this structure both by itself and after a learned potential has taken the relaxation's first steps. No distortion of lower symmetry was looked for, except any that an order of spins or orbitals brings, so the crystal may be unstable against one.", "Its volume ends 9% smaller than in the measured structure from which it began. The calculation leaves out thermal and zero-point expansion.", "The strongest bonds, judged by their lengths, form separate AuC₈PN₅H₁₄ and C₂O₂F₃ groups, and the shortest contact between those is O–H at 1.65 Å. Between atoms other than H it is O–N at 2.66 Å.", "The formation energy is relative to fcc Au, graphite, black P (measured enthalpies usually start from red P or else from white P, which lies higher), O₂ molecules, N₂ molecules, H₂ molecules and F₂ molecules.", "The NH₄F in the mixture lies 11 meV per atom below a measured form, which is in space group P6_3mc (COD 2107259).", "No moments survive from a start with parallel spins.", "The band gap is indirect, from the zone-boundary point k = (0.5, −0.5, 0) to the zone-boundary point k = (0, 0.5, −0.5). The least direct gap lies at a point near k = (0.22, −0.47, 0.36). Here k is in the reciprocal axes of the conventional cell."]}, "run_times": {"relaxation_and_ground_state": ["The learned potential PET-MAD, first guess at the structure, which DFT may not use (72 atoms): 50 s on 4 vCPUs (AMD EPYC).", "r²SCAN+rVV10 single point, 3 runs (72 atoms): from 8 s (12 k-points) to 46 s (18 k-points, spin-polarised) on 16 vCPUs (Intel Xeon), summing to 88 s.", "r²SCAN+rVV10 relaxation, 5 runs (72 atoms): from 17 s (12 k-points, 2 steps) to 2.1 min (18 k-points, 18 steps) on 16 vCPUs (Intel Xeon), summing to 4.6 min.", "r²SCAN+rVV10 single point with band energies, 3 runs (72 atoms, 18 k-points): from 23 s (bands at 15 k-points) to 52 s (bands at 44 k-points) on 16 vCPUs (Intel Xeon), summing to 2.0 min.", "r²SCAN+rVV10+SOC single point with band energies (72 atoms, 12 k-points, bands at 13 k-points): 53 s on 16 vCPUs (Intel Xeon).", "Together these used 2.5 vCPU-hours."]}}